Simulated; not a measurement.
{"formula": "AgCu3O2", "space_group": "R-3m", "property": "point defect", "of": {"defect": "O vacancy"}, "method": {"name": "HSE06 supercell at one k-point, with the atoms held where r²SCAN left them after a search in PBEsol, and corrected for its size", "program": "VASP 6.6.1, with our DFT code for the band gap and the permittivities, and pydefect 0.10.1 for the correction", "known_error": "Seven anion vacancies' levels were 0.5 eV from measured ones on average."}, "notes": ["Charges from +2 to 0 were calculated, in a supercell of 54 atoms whose images lie 9.8 Å apart. There, at one mean-value k-point, away from Γ, VASP relaxed five defect structures with PBEsol, and then, with r²SCAN, the best at each charge that the defect held. A relaxation stops, often at its first step in the second functional, once it is predicted to gain under 4 meV more in the first or 8 meV in the second, and that gain is counted. One that runs out of steps may have up to 50 meV left. The size correction (after Kumagai and Oba) uses a static permittivity of 7.6 to 10.5 by axis.", "VASP then ran HSE06 on one of the defect's structures and on the perfect cell, with the atoms held. Those are the states that were stable in r²SCAN or might become so, and the hybrid hasn't tested any other charge. The valence-band top is the perfect cell's highest level, moved by r²SCAN's step from its k-point to the true top, and the gap of 1.9 eV is HSE06's by our DFT code.", "The remaining notes are on the crystal's structure and ground state.", "r²SCAN binds monovalent Cu in oxides too weakly against divalent Cu and the metal, by about 0.1 eV for each Cu atom in our test against measurement. So it makes Cu₂O unstable against CuO and Cu, though the real one is stable.", "r²SCAN puts Cu's and Ag's filled d levels too high, so such a compound's gap is typically 0.8 to 1.5 eV too narrow, and can close."], "caution": "Some of these results are doubtful; see the notes after them.", "values": {"host_band_gap_eV": 1.95, "stable_charges": [0], "further_charges_may_be_stable": true, "transition_levels": []}, "structure": {"cell": {"a": 5.671, "c": 9.123}, "sites": [["Ag", "3a", 0, 0, 0], ["Cu", "9e", 0.5, 0, 0], ["O", "6c", 0, 0, 0.2457]], "relaxed_in": "r²SCAN", "starting_structure": "a calculated one from the Open Quantum Materials Database"}, "ground_state": {"method": "r²SCAN", "program": "our DFT code", "energy_above_hull_meV_per_atom": 77, "magnetic_order": "none"}, "notes_on_the_results": {"notes": ["The defect is neutral at every Fermi level, with no level found in the gap. No positive state was found to be stable in the gap. No negative state was found to be stable in the gap.", "Counting from the valence-band top, the study from r²SCAN's energies, in the same gap, has no level in the gap.", "At a charge of 0, its 3 nearest Cu (at first 1.82 Å away) move about 0.3 Å inwards.", "No run was made at a negative charge, since the search stops where PBEsol shows no level of the defect's own for more electrons, so such a state isn't ruled out.", "The remaining notes are on the crystal's structure and ground state.", "The crystal's relaxation moved far from the starting structure."]}, "run_times": {"this_property": ["Our DFT code, r²SCAN single point (6 atoms, 5×5×5 k-mesh): 5 s on 4 vCPUs (Intel Xeon).", "Our DFT code, HSE06 single point with band energies (6 atoms, 175 k-points, bands at 4 k-points): 43 s on 16 vCPUs (AMD EPYC).", "Our DFT code, r²SCAN single point with band energies (6 atoms, 200 k-points, bands at 4 k-points): 5 s on 4 vCPUs (Intel Xeon).", "Our DFT code, r²SCAN DFPT Γ-point phonons, permittivity and Born charges with their ground state (6 atoms, 7×7×7 k-mesh, further k-points of its own for the field's response): 22 s on 16 vCPUs (AMD EPYC).", "pydefect, finite-size charge corrections, 3 runs: 1 to 3 s each on 4 vCPUs (AMD EPYC), summing to 6 s.", "Its runs, timed or not, include those on the perfect crystal, and the semilocal search for the defect's structures."]}}